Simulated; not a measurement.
{"formula": "Na2MgCdCl6", "space_group": "R3", "property": "effective masses", "method": {"name": "r²SCAN without spin–orbit coupling or phonons, as the bare bands' conductivity masses, averaged over each edge's carriers at 300 K", "program": "Our DFT code and BoltzTraP2 26.3.1", "known_error": "We have no test on bands as narrow as its holes', whose masses depend strongly on the functional, and whose real carriers often hop as small polarons, while in our tests the electrons' masses of 12 semiconductors were 8% off HSE06's."}, "notes": ["A carrier's mass is the harmonic mean over directions.", "The distance to the next band is the least at one k-point, among the states within 0.1 eV of the edge.", "Coordinates of k are in the reciprocal axes of the conventional cell.", "The remaining notes are on the crystal's structure and ground state.", "The gap of a halide in r²SCAN is typically 25 to 35% too narrow, by our tests."], "values": {"electron_mass_mₑ": 0.54, "electron_masses_by_direction_mₑ": {"in the ab plane": 0.58, "along c": 0.47}, "electron_density_of_states_mass_mₑ": 0.52, "effective_density_of_conduction_states_at_300_K_per_cm3": 9.5e+18, "conduction_bottom_at": "Γ", "distance_to_the_next_conduction_band_eV": 2.82, "hole_mass_mₑ": 4.7, "hole_masses_by_direction_mₑ": {"in the ab plane": 6.6, "along c": 3.0}, "hole_density_of_states_mass_mₑ": 10, "effective_density_of_valence_states_at_300_K_per_cm3": 8.5e+20, "valence_top_at": "near k = (0.17, 0.17, 0.17)", "distance_to_the_next_valence_band_eV": 0.01}, "structure": {"cell": {"a": 6.752, "c": 17.767}, "sites": [["Na", "3a", 0, 0, 0], ["Na", "3a", 0, 0, 0.497], ["Mg", "3a", 0, 0, 0.7009], ["Cd", "3a", 0, 0, 0.2028], ["Cl", "9b", 0.0461, 0.7115, 0.7748], ["Cl", "9b", 0.0534, 0.3538, 0.2782]], "relaxed_in": "r²SCAN", "starting_structure": "a calculated one from the Alexandria database"}, "ground_state": {"method": "r²SCAN", "program": "our DFT code", "energy_above_hull_meV_per_atom": 25, "magnetic_order": "none"}, "repeats": [{"of": "a calculation of effective masses", "report": ["Carrier masses, on the structure that our DFT code relaxed, by BoltzTraP2 on VASP's bands in r²SCAN without spin–orbit coupling, whose gap is 4.46 eV. They are averaged over the carriers in all of a band edge's valleys at 300 K, with one relaxation time. Below, k is in the reciprocal axes of the conventional cell.", "Electrons, whose edge lies at Γ: 0.58 mₑ in the ab plane and 0.47 along c, with a harmonic mean of 0.54. Their density-of-states mass, with all bands and valleys, is 0.52 mₑ. At the edge's own wavevector, the next band lies 2.96 eV higher. Among the states within 0.1 eV of the edge, that vertical distance falls to about 2.85 eV.", "Holes, whose edge lies at a point near k = (0.17, 0.17, 0.17): 6.73 mₑ in the ab plane and 2.97 along c, with a harmonic mean of 4.73. Their density-of-states mass, with all bands and valleys, is 10.5 mₑ. At the edge's own wavevector, the next band lies 0.07 eV lower. Among the states within 0.1 eV of the edge, that vertical distance falls to about 0.01 eV.", "Each run chooses its own uniform k-mesh, which here has 216 points, so part of any difference from another run may be the mesh's."], "run_times": {"this_calculation": ["BoltzTraP2, band interpolation and Boltzmann transport (10 atoms, 8 bands, 489 irreducible k-points): 8 s on 4 vCPUs (AMD EPYC)."]}}], "run_times": {"this_property": ["Our DFT code, r²SCAN single point with band energies, 2 runs (10 atoms, 50 k-points): 9 s (bands at 1 k-point) and 17 s (bands at 40 k-points) on 4 vCPUs (Intel Xeon).", "Our DFT code, r²SCAN single point with band energies, 4 runs (10 atoms, 50 k-points): from 18 s (bands at 214 k-points) to 41 s (bands at 320 k-points) on 16 vCPUs (Intel Xeon), summing to 1.8 min.", "BoltzTraP2, band interpolation and Boltzmann transport (10 atoms, 8 bands, 489 irreducible k-points): 6 s on 4 vCPUs (AMD EPYC).", "Together these used 31 vCPU-minutes."]}}